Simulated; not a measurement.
{"material": "amorphous SiO₂/largely crystalline HfO₂ with an oxide layer of 75% Ba and 25% Sr", "family": "dipole layers between amorphous silica and largely crystalline hafnia", "design": {"dopant": "Sr", "codopant": "Ba", "share": 75}, "added_cations_1e14_per_cm2": {"Ba": 5.44, "Sr": 1.81}, "method": "Learned potentials made this structure. NEP89 quenched the two films, and PET-MAD relaxed them, and then, with every mass set to 25 u, melted the middle of the stack at 5000 K, held it at 3200 K for 4.5 ps, cooled it to 1400 K in 9 ps and then to 100 K, and relaxed it. r²SCAN at 500 eV (PAW, Γ point, dipole correction) then relaxed it for up to 12 steps, towards 0.12 eV/Å. Atoms tagged 0 stayed where the potentials put them, and those tagged 2 moved as one body. The undoped stacks' and crystalline oxides' values were calculated beforehand in the DFT code, with the same PAW files. A threshold shift is the vacuum step of a blank, which is the same stack with a layer of HfO₂, less this stack's.", "check_against_measurements": "This method missed its check: for six elements, differences between mean shifts were 0.32 V off, where 0.25 was allowed and predicting no change gives 0.44. That supports a large change's direction, and not its size. The other quantities are unchecked. No measured shift was compared for Ba. Measured with Sr alone, in other stacks: the most negative of five caps of unknown dose (Kirsch et al., Applied Physics Letters, 2008), whose shifts were 0.25 to 0.6 V in size (Sivasubramani et al., VLSI Symposium 2007).", "limits": "There is no silicon channel, gate metal or fixed charge, and the layer was put at the interface by hand. The potentials have no explicit long-range electrostatics. PET-MAD's energies favour large dipoles more than r²SCAN's do, so it probably exaggerates differences between layers. The slab's free faces can set its gap. The melt's height is fixed by an assumed volume for each oxide, which the added thickness mostly repeats.", "note": "This is one small glass. Its step scatters from glass to glass by 0.6 to 1.2 V, depending on the layer, so only the mean of many is a prediction. A state's shares are as the DFT code divides it among the atoms, and another division would give other shares.", "zero_of_the_shifts": "The blank only adds HfO₂ to HfO₂, which should shift nothing, yet its vacuum step lies 0.26 ± 0.05 V from that of the stack with no layer, for an unknown cause. So the zero of these shifts is unsure by about that much, and those from the blank were mostly more negative than the measured ones.", "threshold_shift_of_all_cells_V": {"mean": -1.369, "standard_error": 0.078, "cells": 128, "mean_from_the_stack_with_no_layer": -1.104}, "r2SCAN": {"vacuum_step_hafnia_less_silica_eV": -0.598, "slab_gap_eV": 4.006, "highest_filled_state_shares": {"O": 0.95, "Si": 0.0, "Hf": 0.04, "Ba": 0.0, "Sr": 0.0}, "lowest_empty_state_shares": {"O": 0.54, "Si": 0.05, "Hf": 0.18, "Ba": 0.13, "Sr": 0.11}, "threshold_shift_V": -0.692, "largest_force_left_eV_per_angstrom": 0.086, "dopants": {"Ba": {"effective_coordination_number": 5.47, "oxygen_bond_angstrom": 2.673, "share_of_its_oxygens_on_Si": 0.48, "share_of_its_oxygens_on_Hf": 0.56}, "Sr": {"effective_coordination_number": 5.08, "oxygen_bond_angstrom": 2.517, "share_of_its_oxygens_on_Si": 0.58, "share_of_its_oxygens_on_Hf": 0.5}}, "Si_O_Si_bridges": 43, "oxygens_on_one_Si": 10, "O_O_bonds": 0}, "structure_from_the_learned_potentials": {"cell_angstrom": [10.5, 10.5, 30.0], "elements": "O Si O Si O O O Si Si Si Si O O O O O O O Si O O O O O O O O Si Si O O O Si Si Si Si O O O O O Si O Si Si O O Si O O O Si Si Si O O Si O O O O O O O O O O Si Si O O Si O O O Hf Hf O O O O Hf Hf O O Hf O O O Hf Hf O Hf O O O O O O Hf Hf Hf O Hf Hf O O O O O O O O O Hf Hf Hf O O O O Hf Hf O O O Hf O O Hf O Hf Hf O Hf O O O O Hf O O O O O O O Ba Ba Ba Sr Ba Ba O O O O Ba O Sr", "tags": "0001110010001000011100110010001011000011000011100001111111001111101111101221112211222212211111211122221112111111111222212222221111212121221222221111111111111111", "positions_angstrom": [[5.39, 8.342, 6.056], [2.246, 3.444, 6.139], [2.34, 6.485, 8.124], [2.328, 9.146, 11.727], [9.018, 5.269, 10.87], [8.388, 1.77, 15.09], [1.194, 2.421, 5.422], [0.856, 8.887, 6.638], [7.779, 4.371, 10.318], [4.861, 2.137, 6.754], [2.404, 6.354, 6.494], [0.125, 1.775, 7.747], [9.779, 9.539, 10.467], [1.341, 10.381, 6.2], [5.27, 7.155, 8.371], [6.27, 3.005, 6.766], [5.158, 4.375, 8.614], [3.578, 2.982, 10.614], [2.454, 1.878, 11.192], [6.466, 7.579, 14.017], [3.773, 2.955, 5.847], [7.704, 4.504, 8.65], [10.156, 0.66, 16.734], [0.561, 4.441, 14.148], [3.962, 6.274, 6.126], [1.108, 8.76, 8.235], [2.36, 8.209, 10.369], [6.443, 4.4, 7.619], [5.823, 9.786, 6.669], [7.312, 9.922, 6.08], [7.513, 0.151, 10.6], [1.628, 7.661, 5.899], [7.98, 8.087, 13.975], [7.242, 1.662, 11.109], [0.986, 2.712, 8.727], [5.941, 8.342, 9.227], [6.418, 5.698, 6.627], [5.719, 9.681, 8.298], [2.799, 0.263, 11.548], [8.667, 8.405, 12.499], [4.353, 1.982, 8.305], [0.433, 1.247, 6.243], [5.031, 0.62, 6.196], [8.786, 10.09, 6.633], [9.8, 9.479, 12.075], [5.298, 8.41, 10.674], [7.791, 9.772, 14.461], [1.553, 7.498, 9.137], [9.752, 8.802, 6.37], [9.444, 0.815, 5.781], [1.853, 4.984, 5.804], [1.66, 4.193, 13.008], [0.049, 5.157, 10.408], [8.258, 0.735, 13.836], [3.197, 8.386, 12.829], [1.906, 2.611, 12.526], [8.772, 1.441, 16.721], [5.852, 2.072, 10.403], [0.121, 3.906, 9.374], [8.699, 10.322, 8.248], [7.586, 8.265, 9.393], [6.419, 4.72, 11.033], [9.106, 7.269, 14.774], [0.372, 6.601, 9.741], [1.452, 1.751, 9.941], [2.088, 3.343, 7.738], [1.117, 4.978, 11.611], [8.384, 9.651, 9.647], [4.798, 2.95, 9.514], [8.278, 2.81, 10.708], [7.152, 1.4, 12.774], [5.295, 6.881, 6.769], [3.951, 8.323, 17.317], [7.81, 0.596, 24.574], [7.482, 9.346, 22.761], [4.699, 5.919, 20.387], [7.368, 0.535, 19.354], [8.971, 3.99, 20.236], [10.251, 0.601, 24.523], [4.953, 9.352, 22.564], [3.494, 5.656, 18.551], [2.254, 4.14, 19.259], [1.119, 4.096, 23.05], [2.559, 4.095, 24.576], [5.0, 7.6, 24.523], [8.956, 5.846, 24.15], [6.128, 4.148, 20.773], [7.81, 4.096, 24.578], [2.232, 2.346, 22.762], [10.29, 2.385, 20.448], [7.418, 7.56, 19.261], [0.845, 7.544, 20.983], [7.358, 4.227, 18.924], [8.603, 9.333, 19.12], [2.56, 0.595, 24.576], [0.808, 0.517, 20.88], [5.902, 9.506, 18.973], [8.847, 1.043, 20.426], [7.482, 2.347, 22.762], [3.704, 5.845, 24.151], [3.705, 9.344, 24.149], [6.369, 4.097, 23.051], [8.87, 7.487, 20.692], [10.052, 5.84, 20.381], [10.284, 9.2, 20.442], [2.232, 9.346, 22.761], [3.712, 2.782, 18.532], [6.106, 5.948, 18.965], [8.651, 5.975, 18.673], [6.102, 0.589, 20.962], [0.943, 4.152, 20.954], [3.601, 4.138, 20.75], [7.016, 7.91, 17.129], [6.779, 4.345, 16.952], [4.754, 2.399, 20.344], [1.118, 0.596, 23.05], [8.956, 2.346, 24.151], [10.251, 4.101, 24.52], [10.205, 2.353, 22.566], [6.082, 7.636, 20.898], [7.81, 7.596, 24.575], [1.12, 7.596, 23.048], [8.955, 9.346, 24.15], [2.56, 7.594, 24.574], [10.204, 9.355, 22.564], [10.203, 5.855, 22.564], [4.593, 9.394, 20.559], [7.444, 0.52, 17.214], [8.728, 2.756, 17.652], [2.259, 7.348, 18.244], [2.232, 5.844, 22.761], [5.606, 9.332, 16.982], [6.369, 7.596, 23.05], [3.676, 0.582, 20.147], [6.369, 0.595, 23.049], [1.438, 7.166, 16.47], [7.482, 5.845, 22.764], [10.251, 7.601, 24.52], [3.574, 7.73, 20.124], [3.705, 2.345, 24.152], [4.954, 2.352, 22.567], [5.0, 4.1, 24.522], [5.0, 0.598, 24.522], [4.953, 5.855, 22.566], [0.823, 9.038, 12.419], [0.933, 2.671, 18.817], [9.551, 0.377, 12.906], [5.26, 6.077, 16.234], [9.67, 8.704, 16.799], [2.11, 0.651, 17.943], [5.551, 2.321, 16.698], [9.556, 4.846, 16.139], [4.405, 6.055, 11.393], [0.943, 5.763, 18.87], [6.339, 2.31, 18.998], [0.987, 8.909, 18.77], [4.886, 0.216, 15.821], [5.322, 9.72, 12.909], [2.976, 5.054, 13.382], [1.38, 6.956, 14.083]]}, "structure_after_r2SCAN": {"cell_angstrom": [10.5, 10.5, 30.0], "elements": "O Si O Si O O O Si Si Si Si O O O O O O O Si O O O O O O O O Si Si O O O Si Si Si Si O O O O O Si O Si Si O O Si O O O Si Si Si O O Si O O O O O O O O O O Si Si O O Si O O O Hf Hf O O O O Hf Hf O O Hf O O O Hf Hf O Hf O O O O O O Hf Hf Hf O Hf Hf O O O O O O O O O Hf Hf Hf O O O O Hf Hf O O O Hf O O Hf O Hf Hf O Hf O O O O Hf O O O O O O O Ba Ba Ba Sr Ba Ba O O O O Ba O Sr", "tags": "0001110010001000011100110010001011000011000011100001111111001111101111101221112211222212211111211122221112111111111222212222221111212121221222221111111111111111", "positions_angstrom": [[5.39, 8.342, 6.056], [2.246, 3.444, 6.139], [2.34, 6.485, 8.124], [2.41, 9.133, 11.671], [9.053, 5.229, 10.892], [8.56, 1.853, 14.857], [1.194, 2.421, 5.422], [0.856, 8.887, 6.638], [7.83, 4.325, 10.304], [4.861, 2.137, 6.754], [2.404, 6.354, 6.494], [0.125, 1.775, 7.747], [9.86, 9.486, 10.343], [1.341, 10.381, 6.2], [5.27, 7.155, 8.371], [6.27, 3.005, 6.766], [5.158, 4.375, 8.614], [3.651, 2.957, 10.62], [2.525, 1.852, 11.158], [6.525, 7.657, 13.853], [3.773, 2.955, 5.847], [7.704, 4.504, 8.65], [10.366, 0.719, 16.41], [0.731, 4.417, 14.099], [3.962, 6.274, 6.126], [1.108, 8.76, 8.235], [2.421, 8.187, 10.327], [6.443, 4.4, 7.619], [5.823, 9.786, 6.669], [7.312, 9.922, 6.08], [7.569, 0.095, 10.578], [1.628, 7.661, 5.899], [8.056, 8.111, 13.815], [7.307, 1.63, 11.013], [0.986, 2.712, 8.727], [5.941, 8.342, 9.227], [6.418, 5.698, 6.627], [5.719, 9.681, 8.298], [2.879, 0.24, 11.472], [8.723, 8.42, 12.333], [4.353, 1.982, 8.305], [0.433, 1.247, 6.243], [5.031, 0.62, 6.196], [8.786, 10.09, 6.633], [9.884, 9.472, 11.948], [5.318, 8.422, 10.67], [7.923, 9.8, 14.308], [1.553, 7.498, 9.137], [9.752, 8.802, 6.37], [9.444, 0.815, 5.781], [1.853, 4.984, 5.804], [1.799, 4.148, 12.952], [0.086, 5.142, 10.42], [8.37, 0.764, 13.673], [3.272, 8.375, 12.771], [2.003, 2.552, 12.518], [8.975, 1.483, 16.46], [5.92, 2.015, 10.302], [0.121, 3.906, 9.374], [8.699, 10.322, 8.248], [7.59, 8.227, 9.352], [6.469, 4.615, 11.04], [9.197, 7.267, 14.558], [0.387, 6.602, 9.773], [1.492, 1.767, 9.933], [2.088, 3.343, 7.738], [1.207, 4.934, 11.57], [8.417, 9.593, 9.616], [4.844, 2.94, 9.504], [8.354, 2.761, 10.601], [7.217, 1.425, 12.671], [5.295, 6.881, 6.769], [4.203, 8.397, 16.998], [8.042, 0.686, 24.21], [7.714, 9.436, 22.396], [4.91, 6.01, 20.046], [7.594, 0.625, 19.029], [9.186, 4.075, 19.926], [10.483, 0.691, 24.159], [5.186, 9.442, 22.2], [3.714, 5.755, 18.21], [2.47, 4.232, 18.896], [1.352, 4.186, 22.685], [2.791, 4.184, 24.212], [5.232, 7.69, 24.158], [9.188, 5.936, 23.785], [6.345, 4.222, 20.431], [8.042, 4.186, 24.214], [2.465, 2.436, 22.397], [10.505, 2.466, 20.081], [7.643, 7.64, 18.94], [1.08, 7.637, 20.603], [7.559, 4.284, 18.653], [8.827, 9.415, 18.788], [2.792, 0.685, 24.211], [1.047, 0.622, 20.511], [6.132, 9.59, 18.626], [9.076, 1.103, 20.111], [7.714, 2.437, 22.398], [3.937, 5.935, 23.786], [3.938, 9.434, 23.785], [6.602, 4.187, 22.686], [9.1, 7.576, 20.356], [10.28, 5.932, 20.037], [10.513, 9.314, 20.088], [2.464, 9.436, 22.397], [3.934, 2.891, 18.158], [6.322, 6.023, 18.635], [8.864, 6.041, 18.367], [6.32, 0.663, 20.609], [1.172, 4.233, 20.583], [3.817, 4.221, 20.393], [7.247, 7.96, 16.811], [7.036, 4.387, 16.656], [4.948, 2.476, 19.992], [1.351, 0.686, 22.686], [9.188, 2.436, 23.787], [10.483, 4.191, 24.155], [10.437, 2.443, 22.201], [6.302, 7.731, 20.546], [8.043, 7.686, 24.211], [1.352, 7.686, 22.683], [9.187, 9.436, 23.786], [2.792, 7.684, 24.209], [10.436, 9.445, 22.199], [10.436, 5.945, 22.2], [4.822, 9.488, 20.207], [7.645, 0.554, 16.898], [8.933, 2.738, 17.47], [2.481, 7.462, 17.952], [2.464, 5.934, 22.397], [5.868, 9.392, 16.641], [6.602, 7.686, 22.685], [3.902, 0.671, 19.772], [6.601, 0.685, 22.685], [1.661, 7.312, 16.179], [7.715, 5.935, 22.399], [10.483, 7.691, 24.156], [3.805, 7.818, 19.787], [3.937, 2.435, 23.787], [5.187, 2.442, 22.203], [5.232, 4.19, 24.158], [5.233, 0.687, 24.157], [5.186, 5.944, 22.201], [0.896, 9.039, 12.336], [1.15, 2.771, 18.44], [9.637, 0.402, 12.711], [5.423, 6.111, 16.017], [9.912, 8.766, 16.507], [2.339, 0.765, 17.544], [5.757, 2.402, 16.353], [9.656, 4.906, 15.976], [4.515, 6.068, 11.377], [1.158, 5.858, 18.508], [6.526, 2.376, 18.657], [1.225, 9.04, 18.426], [5.123, 0.273, 15.458], [5.348, 9.84, 12.871], [3.144, 4.971, 13.289], [1.467, 6.926, 13.902]]}, "run_times": ["melt and quench of 2 cells with the learned potential PET-MAD, 64 runs (160 atoms): 3,698 to 8,943 s each on 4 vCPUs (AMD EPYC, Intel Xeon).", "r²SCAN relaxation, 128 runs (160 atoms): 133 to 767 s each on 16 vCPUs (AMD EPYC, Intel Xeon).", "HSE06 single point, 4 runs (160 atoms): 456 to 1,087 s each on 16 vCPUs (AMD EPYC, Intel Xeon)."]}